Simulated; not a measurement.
{"formula": "Li4TaNb3O12", "space_group": "R3", "property": "core-level shift in X-ray photoemission", "of": {"line": "Ta 4f", "reference": "tantalum, in space group 229"}, "method": {"name": "r²SCAN without spin–orbit coupling, with a core electron taken out of one atom in a supercell of 80 atoms, and the valence electrons relaxed (ΔSCF). Our own script subtracts the reference crystal's result", "program": "VASP 6.6.1, with our DFT code and pydefect 0.10.1 for a charged supercell's images", "known_error": "In our tests on 16 lines of oxides with a gap, 11 shifts were 0.4 to 1.5 eV above the measured ones, by 1.1 on average, and the others, which were Ti's and those of the narrow-gap Bi₂O₂Se, were up to 0.8 below them."}, "notes": ["The hole leaves the supercell charged. The screening part includes a correction of +0.45 eV for its periodic images, with the electrons' permittivity of 4.7 to 4.9 that our DFT code gives in r²SCAN.", "Counted from the valence band's top, as the known error's measurements of such crystals are too, a shift tells as much of that top as of the atom's charge. Counted from the Fermi level, as most spectra are, the line would lie higher by up to that top's real distance from the conduction band. The top is r²SCAN's, whose error differs between kinds of state, so a small shift between two crystals with unlike tops may be the functional's.", "A positive shift is a higher binding energy than the reference's. The initial-state part is from the level's depth in the ground state, and the screening part is positive where the hole is screened less well than in the reference. Satellites, vibrations and surfaces are left out.", "The level's depth is from the crystal's own cell, and the screening part from two runs of the supercell with the same settings, with the hole and without. There the hole's atom is a species of its own, and the others may have softer PAW files.", "The reference was calculated at its measured structure.", "The remaining notes are on the crystal's structure and ground state.", "In a wide-gap oxide of Ti, V, Nb, Ta, Mo or W, the gap in r²SCAN is typically 0 to 15% below the measured edge of absorption, by our tests."], "structure": {"cell": {"a": 5.137, "c": 27.725}, "sites": [["Li", "3a", 0, 0, 0], ["Li", "3a", 0, 0, 0.248], ["Li", "3a", 0, 0, 0.4984], ["Li", "3a", 0, 0, 0.7486], ["Ta", "3a", 0, 0, 0.3573], ["Nb", "3a", 0, 0, 0.1076], ["Nb", "3a", 0, 0, 0.6077], ["Nb", "3a", 0, 0, 0.8577], ["O", "9b", 0.0099, 0.3783, 0.4732], ["O", "9b", 0.0105, 0.6318, 0.723], ["O", "9b", 0.0101, 0.6316, 0.2232], ["O", "9b", 0.0108, 0.3799, 0.9732]], "relaxed_in": "r²SCAN", "starting_structure": "an ordered model of a disordered alloy, made by putting other elements into a structure from the Materials Project or the Crystallography Open Database and relaxing it with the learned potential PET-OMat"}, "values": {"binding_energy_from_the_valence_band_top_eV": 23.07, "binding_energy_shift_eV": 1.47, "initial_state_part_eV": -0.4, "screening_part_eV": 1.87, "counted_from": "the valence band's top", "reference_counted_from": "the Fermi level"}, "ground_state": {"method": "r²SCAN", "program": "our DFT code", "energy_above_hull_meV_per_atom": 1, "magnetic_order": "none"}, "run_times": {"this_property": ["Our DFT code, r²SCAN DFPT permittivity and Born charges with their ground state (20 atoms, 49 k-points, further k-points of its own for the field's response): 15 s on 16 vCPUs (AMD EPYC).", "pydefect, image-charge correction: 1 s on 4 vCPUs (Intel Xeon).", "Its runs, timed or not, include those on its reference."]}}